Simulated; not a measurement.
{"subject": "Segregation of O as an interstitial to the coincidence interface of Al3Sc(111) with N-terminated wurtzite AlN(000-1)", "series": ["Guests as interstitials at the coincidence interface of Al3Sc(111) with N-terminated wurtzite AlN(000-1), in which the guest changes", "O as an interstitial at the interfaces of Al3Sc (L12), in which the other material or the faces that meet changes"], "method": "Plane-wave PAW r²SCAN, at a cutoff of 540 eV, with no spin–orbit coupling, zero-point energy or entropy. The periodic cell has 212 sites and one guest for every 1.16 nm² of the interface, 11.6 Å from its images. Its size is fixed, and its second interface, whose atoms are held, is 16.5 Å away across the Al3Sc. The learned potential PET-MAD proposed forms at the interface from 66 starts. r²SCAN relaxed 11 of those forms, mostly the likeliest to be lowest. The perfect crystal, in a cell of 108 sites, was searched likewise. Throughout, the perfect crystal included, the guest is an added atom. It may prefer another sort of site, which isn't compared here. A guest beside a vacancy wasn't tried, and a large one may lie lower there. Nor was it tried on the sites of the AlN or inside that, where it may lie lower. Relaxations ran to 0.015 eV/Å, looser than the program's default, on 4 k-points with a Gaussian smearing of 0.25 eV. Each energy is a single point on 20 k-points, at a smearing of 0.15 eV, with a search for lower electronic states, extrapolated to no smearing. In those the program solves a few k-points and interpolates to the rest, which isn't its default, and the search's trials take a coarser mesh. The other cells' meshes are about as dense. The other methods are such single points on r²SCAN's lowest structures, scaled to their own volume of Al3Sc: PBEsol (510 eV, lengths × 0.9961) and RPBE (510 eV, lengths × 1.0128). Neighbours are an element's atoms up to 1.25 times as far as its nearest. A segregation energy is a form's energy less that of the guest's lowest form in the perfect crystal, so a negative one means that the interface binds it. Whether the guest would dissolve or precipitate isn't tested.", "known_errors": "In our tests on 6 cases at interfaces, twice the area moved the lowest segregation energy by 0.04 eV on average (8% of the mean size, and at most 0.11 eV), and the change in the work of separation by 0.07 eV on average (8% of the mean size, and at most 0.18 eV). Harder searches on other potentials found a form over 0.05 eV lower, in the bulk or at the interface, in none of 20 random cases, and on the faces in 4 of 20. None of those tests had a compound wire or SiO2. An added guest in a conducting compound has many forms. ", "lab_check": "Too few measurements could be compared to pass or fail our segregation energies at interfaces. Against the only one, a loosely measured enthalpy at Al's interface with Al₂O₃, r²SCAN bound the guest too weakly, by 57% of the measured size.", "clean_interface": {"method": "r²SCAN", "surface_cells_of_wire_and_partner": [4, 13], "angle_between_their_shortest_lattice_vectors_deg": 13.9, "wire_strain_percent": 0, "partner_principal_strains_percent": [3.2, 3.2], "wire_thickness_A": 16.5, "partner_thickness_A": 10.2, "wire_atoms_in_a_full_layer": 16, "wire_atoms_added_at_the_interface": 12, "wires_outer_layers": [{"atoms": 13, "spacing_from_the_partners_first_layer_A": 1.99}], "pairs_across_the_interface": {"Al-Al": {"shortest_A": 2.93}, "Al-N": {"shortest_A": 1.93, "within_2.3_A": {"pairs_per_nm2": 7.8, "mean_A": 1.95}}, "Sc-Al": {"shortest_A": 3.04, "within_3.49_A": {"pairs_per_nm2": 10.4, "mean_A": 3.22}}, "Sc-N": {"shortest_A": 2.09, "within_2.89_A": {"pairs_per_nm2": 3.5, "mean_A": 2.11}}}, "work_of_separation_J_m2": 3.52, "parted_face": "The faces keep the interface's own arrangement or number of atoms, so they aren't both perfect.", "work_of_adhesion_against_a_perfect_face_J_m2": 3.15, "work_of_parting_one_layer_within_the_wire_J_m2": 1.97, "found_by": "learned potentials' searches over translations and the number of the wire's formula units, with the lowest forms relaxed in r²SCAN. The orientation and termination were chosen, and the interface was kept sharp.", "antisites": "Unlike atoms of the wire have changed places beside the clean interface, so some may lie on the other element's sites. Sites here are named by their atoms in the clean cell. So a guest or vacancy in such an atom's place is really on the other sublattice, and its binding includes that antisite's removal, while the other element in its place restores the crystal's order."}, "in_the_perfect_crystal": [{"form": "interstitial", "r²SCAN": {"nearest_site_of_the_clean_cell_A": 1.7, "guest_to_neighbours_A": {"Al": [1.82, 1.82, 1.82], "Sc": [2.12]}, "guest_Voronoi_volume_A3": 10.5, "largest_move_of_the_host_A": 0.13, "guest_Bader_charge_e": -1.87}}, {"form": "interstitial", "r²SCAN": {"nearest_site_of_the_clean_cell_A": 1.53, "guest_to_neighbours_A": {"Al": [1.76, 1.76], "Sc": [2.21, 2.21]}, "guest_Voronoi_volume_A3": 10.5, "largest_move_of_the_host_A": 0.24, "guest_Bader_charge_e": -1.8, "above_the_lowest_eV": 0.36}}], "at_the_interface": [{"form": "interstitial, 1.2 Å from the plane", "such_places_per_nm2": 0.86, "r²SCAN": {"nearest_site_of_the_clean_cell_A": 1.74, "guest_to_neighbours_A": {"Al": [1.84, 1.86], "Sc": [2.12, 2.16]}, "guest_Voronoi_volume_A3": 11.7, "largest_move_of_the_host_A": 0.33, "guest_Bader_charge_e": -1.7, "segregation_energy_eV": -1.88}}, {"form": "interstitial, 1.2 Å from the plane", "such_places_per_nm2": 0.86, "r²SCAN": {"nearest_site_of_the_clean_cell_A": 1.73, "guest_to_neighbours_A": {"Al": [1.84, 1.86], "Sc": [2.12, 2.16]}, "guest_Voronoi_volume_A3": 11.8, "largest_move_of_the_host_A": 0.33, "guest_Bader_charge_e": -1.7, "segregation_energy_eV": -1.87}}, {"form": "interstitial, 1.2 Å from the plane", "such_places_per_nm2": 0.86, "r²SCAN": {"nearest_site_of_the_clean_cell_A": 1.72, "guest_to_neighbours_A": {"Al": [1.84, 1.86], "Sc": [2.12, 2.16]}, "guest_Voronoi_volume_A3": 11.8, "largest_move_of_the_host_A": 0.32, "guest_Bader_charge_e": -1.7, "segregation_energy_eV": -1.87}}, {"form": "interstitial, 0.7 Å from the plane", "such_places_per_nm2": 0.86, "r²SCAN": {"nearest_site_of_the_clean_cell_A": 1.7, "guest_to_neighbours_A": {"Al": [1.86, 1.86, 1.86, 2.05]}, "guest_Voronoi_volume_A3": 10.4, "largest_move_of_the_host_A": 0.18, "guest_Bader_charge_e": -1.84, "segregation_energy_eV": -1.86}}, {"form": "interstitial, 1.5 Å from the plane", "such_places_per_nm2": 0.86, "r²SCAN": {"nearest_site_of_the_clean_cell_A": 1.73, "guest_to_neighbours_A": {"Al": [1.83, 1.95], "Sc": [2.1, 2.16]}, "guest_Voronoi_volume_A3": 12.0, "largest_move_of_the_host_A": 0.23, "guest_Bader_charge_e": -1.74, "segregation_energy_eV": -1.77}}, {"form": "interstitial, 1.5 Å from the plane", "such_places_per_nm2": 0.86, "r²SCAN": {"nearest_site_of_the_clean_cell_A": 1.74, "guest_to_neighbours_A": {"Al": [1.83, 1.95], "Sc": [2.1, 2.15]}, "guest_Voronoi_volume_A3": 12.0, "largest_move_of_the_host_A": 0.24, "guest_Bader_charge_e": -1.74, "segregation_energy_eV": -1.74}}], "lowest_form": {"segregation_energy_eV": {"r²SCAN": -1.88, "PBEsol": -1.72, "RPBE": -1.62}, "agreement": "The methods agree on the sign. In r²SCAN, PBEsol and RPBE the interface binds the guest. They span 0.26 eV, or 14% of the largest."}, "structure": {"about": "The lowest form at the interface, relaxed in r²SCAN, in Å, from the guest outwards. The interface is normal to z.", "cell": [[11.558, 0.0, 0.0], [-5.779, 10.01, 0.0], [0.436, -1.821, 26.687]], "atoms": "O 0.00 0.00 0.00; Al -1.05 1.48 0.34; Al 1.58 -0.93 0.31; Sc -1.63 -1.34 0.12; Sc 0.28 0.31 -2.12; N -0.76 1.47 2.25; N 1.48 -0.84 2.23; Al 1.02 0.95 2.71; N -1.67 -1.61 2.20; Al -2.58 0.24 -2.15; Al 0.12 -2.12 2.71; Al -2.11 0.18 2.75; Al 1.73 -2.24 -2.04; Al 2.74 2.25 0.19; Al -1.15 -2.44 -2.32; Al 3.14 0.28 -1.95; Al 0.61 -3.67 0.21; Al -1.14 2.87 -2.09; N 2.37 2.20 2.10; Al -3.79 0.91 0.28; Al 1.65 3.01 -2.10; Sc 0.05 4.30 0.17; Al -1.21 3.25 2.77; Al 3.24 -1.38 2.75; Al 4.49 -0.31 0.30; N 0.60 -3.93 2.17; N -3.89 0.69 2.23; Al -2.81 3.65 0.31; Al -1.14 -0.57 -4.53; Al 3.65 -3.11 0.32; N 1.02 0.96 4.61; Al 1.73 -0.56 -4.47; Al -3.80 -2.28 -2.08; Al 0.29 2.00 -4.47; Al -2.99 -2.92 2.65; N 0.14 4.52 2.25; N 0.12 -2.13 4.61; N 4.58 -0.10 2.22; N -2.10 0.17 4.65; Al 1.94 4.02 2.66; Al 4.15 1.71 2.70; N -2.99 3.77 2.26; Al -4.09 2.74 -2.11; Sc -2.53 -4.72 -0.18; N 3.67 -3.19 2.26; Al 1.45 -0.84 5.14; Al -0.76 1.45 5.16; Sc 0.34 -3.09 -4.52; Al 4.61 -2.21 -2.05; Sc -2.59 1.96 -4.47; Al -1.66 -1.64 5.14; Al -4.31 2.48 2.75; N -2.54 -4.70 2.01; Al 2.35 -4.45 2.76; Sc 3.14 1.92 -4.47; N -1.22 3.25 4.66; Sc -5.47 0.23 -2.06; N 3.24 -1.38 4.67; Al -5.20 -0.60 2.71; Sc 3.11 -4.72 -2.06; Al -4.01 -0.56 -4.47; Al -2.58 -3.09 -4.51; Al 2.36 2.22 5.16; N -2.99 -2.93 4.57; Al 3.19 -3.05 -4.45; N 1.93 4.01 4.58; N 4.12 1.71 4.61; Al 4.63 -0.54 -4.44; Al -1.14 4.48 -4.49; Al 0.54 -3.92 5.15; Al -3.88 0.68 5.17; Sc -5.77 3.14 0.16; Al 1.77 4.50 -4.50; N -4.33 2.47 4.64; Al 0.14 4.51 5.12; N 2.34 -4.44 4.68; Al 4.59 -0.08 5.15; N -0.78 -5.20 4.58; Al 6.49 -2.55 0.22; N -5.20 -0.61 4.62; Al 0.30 -1.37 -6.86; Al -1.15 1.13 -6.86; Al -3.00 3.74 5.17; Al 3.68 -3.17 5.20; Al 5.46 -3.69 2.73; N -6.08 3.01 2.22; Al 1.73 1.12 -6.85; N 1.43 -0.82 7.05; N -0.77 1.45 7.07; Al -5.51 1.95 -4.48; N -1.66 -1.63 7.05; Al -2.54 -4.70 5.15; Sc -2.60 -1.37 -6.88; Al -4.07 4.43 -4.46; N 6.78 -2.39 2.15; Sc 3.20 -1.38 -6.82; Al 0.99 0.97 7.63; N 2.35 2.22 7.06; Sc 0.30 3.62 -6.88; Al -2.10 0.16 7.59; Al 0.12 -2.12 7.60; Al -5.65 5.13 -2.11; Al -7.09 2.86 -2.22; Al -1.14 -3.88 -6.87; Al -4.03 1.13 -6.85; Al 6.21 -4.61 -2.28; N 5.46 -3.68 4.66; N 0.53 -3.93 7.04; Al 1.76 -3.89 -6.86; N -3.89 0.67 7.07; Sc 6.07 -2.99 -4.50; Al -2.58 3.62 -6.85; Al 3.21 -1.26 7.54; Al 4.64 1.13 -6.84; Al -1.23 3.24 7.60; N 0.14 4.50 7.03; Al 3.19 3.62 -6.86; N 4.59 -0.07 7.04; Al -6.11 3.01 5.14; N -3.02 3.73 7.06; Al -6.55 4.82 2.67; N 3.68 -3.17 7.20; Al -2.96 -2.91 7.63; Al 1.91 4.01 7.60; Al 4.13 1.72 7.60; N -2.55 -4.71 7.06; Al 6.82 -2.40 5.15; Al 2.26 -4.52 7.54; Al -4.35 2.45 7.63; Al 4.64 -3.89 -6.85; Al -5.20 -0.62 7.61; Sc 0.30 0.29 -9.23; Al -0.78 -5.22 7.60; Al 6.09 -1.36 -6.86; Al -6.98 4.46 -4.49; Sc -5.47 3.63 -6.87; Al -1.13 -2.22 -9.23; Al -2.58 0.30 -9.23; Al 1.76 -2.21 -9.21; N 0.98 0.98 9.57; Al -1.13 2.79 -9.23; N -2.11 0.16 9.49; N 0.14 -2.10 9.49; Al 3.20 0.30 -9.20; Al 1.75 2.80 -9.23; N -6.11 3.00 7.05; N 3.23 -1.33 9.45; Al 5.56 -3.72 7.54; N 6.84 -2.40 7.05; N -1.27 3.26 9.49; Al -0.84 1.47 10.10; Al 1.46 -0.83 10.12; Al -4.02 -2.20 -9.23; Al -1.62 -1.59 10.11; N -2.95 -2.92 9.56; Al -4.02 2.80 -9.22; N 1.89 4.02 9.50; N 4.12 1.70 9.50; Al 4.65 -2.20 -9.21; Al 3.67 -3.17 9.38; Al 2.36 2.23 10.10; Al 0.32 5.31 -9.23; N 2.30 -4.46 9.44; Sc -5.47 0.31 -9.23; N -4.36 2.44 9.56; Al 0.56 -3.90 10.10; Al -3.87 0.62 10.10; N -5.20 -0.65 9.50; N -0.77 -5.21 9.50; Al 7.52 -3.87 -6.87; Sc -2.57 5.29 -9.23; Al 4.60 -0.11 10.10; Al -3.03 3.76 10.11; Al -2.55 -4.74 10.10; N 5.48 -3.70 9.45; Al -1.12 -0.55 -11.62; Al 1.75 -0.55 -11.57; Al 0.31 1.95 -11.61; Al -6.92 2.80 -9.22; Al -5.46 5.29 -9.23; Sc 0.33 -3.07 -11.57; Sc -2.57 1.97 -11.57; Sc 3.18 1.98 -11.56; Al -6.13 3.00 10.09; Al -2.56 -3.05 -11.61; Al -4.03 -0.51 -11.61; Al 3.23 -3.05 -11.57; Al 6.80 -2.43 10.12; Al 4.65 -0.51 -11.57; Al -1.11 4.48 -11.62; Al 1.77 4.48 -11.61; Al -0.71 -0.72 12.68; Sc 0.80 1.77 12.74; Al 5.86 -5.50 10.10; Al 2.20 -0.73 12.75; Al -2.07 1.81 12.67; Al -5.47 1.98 -11.62; Al -3.99 4.47 -11.61; Al 0.76 -3.24 12.72; Al -3.58 -0.63 12.68; Al 3.65 1.81 12.65; Sc -2.18 -3.18 12.74; Sc 6.13 -3.01 -11.57; Sc -8.36 5.30 -9.23; Al 5.06 -0.66 12.72; Sc 3.66 -3.19 12.83; Sc -4.99 1.86 12.74; Al -0.67 -5.69 12.64; Al 2.26 -5.68 12.74; Al -6.91 4.47 -11.61; Al 6.51 -3.15 12.74; Al 5.15 -5.66 12.71; Al 7.99 -5.68 12.64"}, "run_times": ["relaxations with the learned potential PET-MAD, which propose the guest's sites, 2 runs (108 to 212 atoms): 140 to 861 s each on 16 vCPUs (AMD EPYC).", "r²SCAN relaxation, 17 runs (108 to 213 atoms): 58 to 1,104 s each on 8 vCPUs (AMD EPYC, Intel Xeon).", "r²SCAN single point, with a search for lower electronic states, in the DFT code, 3 runs (108 to 109 atoms): 312 to 493 s each on 8 vCPUs (AMD EPYC).", "PBEsol stresses of the perfect crystal, for its lattice, in the DFT code (4 atoms): 5 s on 16 vCPUs (AMD EPYC).", "PBEsol single point, with a search for lower electronic states, in the DFT code, 2 runs (108 to 109 atoms): 144 to 146 s each on 8 vCPUs (AMD EPYC).", "RPBE stresses of the perfect crystal, for its lattice, in the DFT code (4 atoms): 5 s on 16 vCPUs (AMD EPYC).", "RPBE single point, with a search for lower electronic states, in the DFT code, 2 runs (108 to 109 atoms): 130 to 171 s each on 8 vCPUs (AMD EPYC).", "r²SCAN single point, with a search for lower electronic states, in the DFT code, 7 runs (212 to 213 atoms): 622 to 2,250 s each on 16 vCPUs (AMD EPYC, Intel Xeon).", "PBEsol single point, with a search for lower electronic states, in the DFT code, 2 runs (212 to 213 atoms): 333 to 359 s each on 16 vCPUs (AMD EPYC).", "RPBE single point, with a search for lower electronic states, in the DFT code, 2 runs (212 to 213 atoms): 674 to 1,095 s each on 16 vCPUs (Intel Xeon)."]}